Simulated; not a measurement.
{"formula": "ZnSc2GeO6", "space_group": "R3", "property": "infrared spectrum", "method": {"name": "r²SCAN, from the harmonic vibrations at Γ and the Born charges", "program": "dft", "known_error": "In our tests of r²SCAN on 200 measured infrared and Raman lines of 41 crystals, half of the frequencies were within 1.6% and nine in ten within 7%, soft ones worst, but no intensity was compared with a measurement."}, "notes": ["By symmetry, the optical modes are 9A + 9E, seen in both Raman and infrared spectra.", "Only a few kinds of bond are examined in naming a mode's motion, so it may also stretch others.", "The lines are at their harmonic, transverse frequencies. Stability away from Γ wasn't calculated. Intensities are areas, averaged over directions and for a mole of the formula as it's written. A relative one has the largest as 100. Brackets give the direction of the field that is absorbed. Only the main shares of the kinetic energy are given.", "The remaining notes are on the crystal's structure and ground state.", "The gap in r²SCAN is typically 20 to 30% too narrow, by our tests."], "structure": {"cell": {"a": 5.185, "c": 13.893}, "sites": [["Zn", "3a", 0, 0, 0], ["Sc", "3a", 0, 0, 0.2218], ["Sc", "3a", 0, 0, 0.729], ["Ge", "3a", 0, 0, 0.5212], ["O", "9b", 0.0349, 0.3376, 0.1233], ["O", "9b", 0.0447, 0.6617, 0.2818]], "relaxed_in": "r²SCAN", "starting_structure": "a calculated one from the Alexandria database"}, "values": {"infrared_active_lines": 18, "strongest_line_cm-1": 446, "its_intensity_km_per_mol": 2450, "total_intensity_km_per_mol": 9410, "highest_polar_longitudinal_frequency_cm-1": 725, "lines": [{"frequency_cm-1": 105, "symmetry": "A (∥ c)", "relative_intensity": 8, "raman_active": true, "kinetic_energy": "Zn 70%, O 15%"}, {"frequency_cm-1": 190, "symmetry": "E (⊥ c)", "relative_intensity": 6, "raman_active": true, "kinetic_energy": "Zn 65%, O 20%"}, {"frequency_cm-1": 218, "symmetry": "A (∥ c)", "relative_intensity": 0, "raman_active": true, "kinetic_energy": "Sc 61%, Ge 30%"}, {"frequency_cm-1": 249, "symmetry": "E (⊥ c)", "relative_intensity": 5, "raman_active": true, "kinetic_energy": "Sc 47%, Ge 26%, O 23%"}, {"frequency_cm-1": 278, "symmetry": "A (∥ c)", "relative_intensity": 53, "raman_active": true, "kinetic_energy": "Sc 50%, O 48%"}, {"frequency_cm-1": 280, "symmetry": "E (⊥ c)", "relative_intensity": 20, "raman_active": true, "kinetic_energy": "O 52%, Sc 45%"}, {"frequency_cm-1": 331, "symmetry": "E (⊥ c)", "relative_intensity": 21, "raman_active": true, "kinetic_energy": "O 66%, Sc 26%"}, {"frequency_cm-1": 362, "symmetry": "E (⊥ c)", "relative_intensity": 53, "raman_active": true, "kinetic_energy": "O 51%, Sc 27%, Ge 21%"}, {"frequency_cm-1": 375, "symmetry": "A (∥ c)", "relative_intensity": 7, "raman_active": true, "kinetic_energy": "O 40%, Sc 29%, Ge 29%"}, {"frequency_cm-1": 413, "symmetry": "A (∥ c)", "relative_intensity": 18, "raman_active": true, "kinetic_energy": "O 87%"}, {"frequency_cm-1": 425, "symmetry": "E (⊥ c)", "relative_intensity": 43, "raman_active": true, "kinetic_energy": "O 83%"}, {"frequency_cm-1": 446, "symmetry": "E (⊥ c)", "relative_intensity": 100, "raman_active": true, "kinetic_energy": "O 83%"}, {"frequency_cm-1": 465, "symmetry": "A (∥ c)", "relative_intensity": 26, "raman_active": true, "kinetic_energy": "O 78%, Sc 15%"}, {"frequency_cm-1": 533, "symmetry": "E (⊥ c)", "relative_intensity": 14, "raman_active": true, "kinetic_energy": "O 95%"}, {"frequency_cm-1": 546, "symmetry": "A (∥ c)", "relative_intensity": 6, "raman_active": true, "kinetic_energy": "O 99%", "motion": "stretches Ge–O"}, {"frequency_cm-1": 615, "symmetry": "E (⊥ c)", "relative_intensity": 3, "raman_active": true, "kinetic_energy": "O 97%"}, {"frequency_cm-1": 629, "symmetry": "A (∥ c)", "relative_intensity": 1, "raman_active": true, "kinetic_energy": "O 100%"}, {"frequency_cm-1": 671, "symmetry": "A (∥ c)", "relative_intensity": 0, "raman_active": true, "kinetic_energy": "O 99%", "motion": "stretches Ge–O"}]}, "ground_state": {"method": "r²SCAN", "program": "dft", "energy_above_hull_meV_per_atom": 63, "magnetic_order": "none"}, "notes_on_the_results": {"notes": ["The Born charges, as means over directions and each element's atoms, are 2.37 for Zn, 3.91 for Sc, 4.05 for Ge and −2.37 for O. A line's dipole needn't follow from the mean Born charges, since their principal values run from −3.09 to −1.61 for O."]}, "run_times": {"this_property": ["r²SCAN DFPT Γ-point phonons, permittivity and Born charges with their ground state (10 atoms, 98 k-points, further k-points of its own for the field's response): 22 s on 16 vCPUs (Intel Xeon)."]}}